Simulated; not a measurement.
{"formula": "Y3Al3Si2", "space_group": "Cmcm", "property": "Bader charges", "method": {"name": "r²SCAN, with Bader's analysis of the density", "program": "our DFT code", "known_error": "In our tests on over 100 crystals, our DFT code's and VASP's mean charges of an element differed by 0.01 e in the median, and by about 0.3 e at most, in perchlorates, where our DFT code's match a calculation with all the electrons."}, "notes": ["Sites are numbered by element in the order of the structure's list, and are given only where an element's atoms differ by 0.05 e or more.", "A Bader charge is not an oxidation state: in a salt it's usually smaller, and in an alloy it also counts how the atoms share the space.", "Our own script averages the atoms' charges, and gives any maximum of the density on a bond between two like atoms of a non-metal or metalloid to those atoms.", "Electrons between the atoms, as in an electride, count as an atom's unless the density has a maximum there."], "caution": "Some of these results are doubtful; see the notes after them.", "values": {"mean_charges_e": {"Y": 1.53, "Al": null, "Si": -2.58}, "charges_of_unlike_sites_e": {"Y1": 1.49, "Y2": 1.55}, "mean_basin_volumes_Å3": {"Y": 17.1, "Al": 17.6, "Si": 32.0}, "electrons_outside_the_atoms_per_formula_unit": null}, "structure": {"cell": {"a": 4.057, "b": 10.984, "c": 15.473}, "sites": [["Y", "4c", 0, 0.0794, 0.25], ["Y", "8f", 0, 0.3621, 0.0932], ["Al", "4c", 0, 0.8057, 0.25], ["Al", "8f", 0, 0.076, 0.0575], ["Si", "8f", 0, 0.3415, 0.6212]], "relaxed_in": "r²SCAN", "starting_structure": "a calculated one from the Alexandria database"}, "ground_state": {"method": "r²SCAN", "program": "our DFT code", "energy_above_hull_meV_per_atom": 81, "magnetic_order": "none"}, "notes_on_the_results": {"notes": ["The density has maxima away from the nuclei, whose 0.76 electrons per formula unit belong to no atom.", "Some are so faint that a small change of the density could remove them. Al has +0.45 e with them and about +0.19 without, so its charge is not settled.", "The basins leave out 2% of the cell, where the density is under 0.001 electrons per bohr³ or belongs to no atom."]}, "run_times": {"this_property": ["Our DFT code, r²SCAN single point with Bader charges (16 atoms, 288 k-points): 9 s on 16 vCPUs (AMD EPYC)."]}}